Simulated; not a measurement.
{"step": "CH3NH2* → CH3NH* + H*", "face": "CoAl(110)", "about": "Part of a network of reactions for the thermal atomic layer deposition of CoAl on itself. The slab was cut from the crystal at rev-vdW-DF2's lattice (a = 2.839 Å), and is 6.2 Å thick, with its lowest 50% of atoms held and Al and Co outermost. It's the face that NiAl and RhAl have lowest in rev-vdW-DF2, and its surface energy is 5% above that of CoAl's own lowest, (210), at the middle of the film's range of chemical potentials. In rev-vdW-DF2's tests of this slab with Cl, CO and an adatom, a finer k-mesh than the energies' moved an energy of adsorption by up to 0.02 eV (0.8%), a wider cell (where the site was the same) by 0.006 eV (0.3%), and more held layers by 0.04 eV (1.9%), where the percentages are of those energies' mean size. The clean slab has no moment in rev-vdW-DF2, but r²SCAN+rVV10 has a magnetic state that is 41 meV an atom lower, which isn't used.", "method": "Plane-wave PAW DFT in our DFT code. rev-vdW-DF2 made the structures and vibrations, from starts that learned potentials proposed, and r²SCAN+rVV10, optB88-vdW and RPBE are single points on those structures. optB88-vdW is close kin to rev-vdW-DF2, so their agreement shows little, and RPBE has no dispersion, so it binds large fragments too weakly. A star marks what is adsorbed. Each fragment is alone in its cell on a clean face, where a film that grows is crowded and rough. Energies are electronic, with no zero-point energy unless they say so. The slab is Al32Co32, with its lowest 32 atoms held, in a cell of 0.91 nm² by 22.5 Å, with a dipole correction. Its k-mesh is 2×2 shifted for structures and 3×3 shifted for energies, which are extrapolated from a Gaussian smearing of 0.2 eV. Each energy had a search for lower electronic states. rev-vdW-DF2's also tested for a magnet, and the other methods have spin only where it found one. Wavenumbers are with the slab held still, so by the reduced mass the stretch of a bond to one of its atoms is too low, by up to about half where that atom is much the lighter. Reactants and products are each at their lowest found, and apart, from runs that aren't among those timed here. Free molecules and solids were relaxed in rev-vdW-DF2 too, in cells and meshes of their own, and each method has one cutoff for them and the slab. Atoms count as bonded within 1.22 times the sum of their covalent radii plus 0.1 Å, and hollows of different stacking aren't told apart.", "search": "The learned potential PET-MAD began 18 scans and 40 guesses with the bonds half made, and refined the lowest, which it also tried at 24 other places. Another learned potential climbed from 32 copies of the lowest tops. DFT tried 2 of the lowest paths, and a lower one may exist. Moves between sites and conformers are taken to be faster than the step. One calculator jumped between all these structures, which is the likely cause of any warning on its trajectory's energy.", "known_errors": ["Against 15 barriers of small molecules on Ru, Rh, Ir and NiAl, derived from measurements (three are those of functionals that match molecular beams, one of them RPBE), the mean absolute error was 0.41 eV (46% of the mean size) in rev-vdW-DF2, 0.50 (55%) in r²SCAN+rVV10, 0.35 (39%) in optB88-vdW and 0.16 (18%) in RPBE. On average rev-vdW-DF2 put the 7 from the gas 0.56 eV (77%) too low, the 5 splittings on the surface 0.29 eV (31%) too low and the 3 recombinations 0.28 eV (22%) too high. In rev-vdW-DF2, 29 differences between them of over 0.2 eV (0.87 on average) were 58% off, and 86% had the right sign. So rev-vdW-DF2 missed our pass mark (0.2 eV and 25%, with differences under 50% off and 85% right in sign). RPBE met it. Trends between faces are barely tested. No measured case had a halogen, a precursor or a large ligand, or was on Mo or a silicide.", "A random 162 steps were searched again on PET-MAD alone, about three times as hard and from another seed. In rev-vdW-DF2 its top was over 0.1 eV lower (about 14% of a typical barrier) in 24, and that much higher in 11. Only 10 of the lower ones were converged saddles that lead to the products, and those were at most 0.5 eV lower.", "As a test of the program alone, VASP made r²SCAN+rVV10 single points on the same structures for 1099 steps of smaller fragments without spin. Its barriers differed from our DFT code's by a mean 0.004 eV (0.6% of their mean size), and by at most 0.03."], "outcome": "The top is a saddle that was converged on DFT's forces, with a negative curvature along its mode. DFT relaxations from its two sides gave the structures before and after it. Those could stop at 0.05 eV/Å, so either may be a shelf and no true minimum.", "top_above_the_reactants_eV": {"rev-vdW-DF2": 0.91, "r²SCAN+rVV10": 0.96, "optB88-vdW": 0.94, "RPBE": 1.07, "range": "0.16 eV, 16% of their mean size (0.05 eV without RPBE)"}, "top_above_the_free_molecule_eV": {"rev-vdW-DF2": -0.2, "r²SCAN+rVV10": -0.33, "optB88-vdW": -0.16, "RPBE": 0.58, "range": "0.91 eV, 287% of their mean size (0.17 eV without RPBE)", "signs": "differ, but only by RPBE's"}, "reaction_energy_eV": {"rev-vdW-DF2": -0.36, "r²SCAN+rVV10": -0.42, "optB88-vdW": -0.36, "RPBE": -0.12, "range": "0.30 eV, 95% of their mean size (0.06 eV without RPBE)", "signs": "agree"}, "rates": {"about": "By transition-state theory, at kT/h over the highest in free energy of the top and the two sides, with no tunnelling, diffusion or count of equivalent paths. Where two fragments meet, a constant is per site, and is to be multiplied by both coverages. The adsorbate's atoms vibrate harmonically on a rigid slab, with imaginary modes and those under 50 cm⁻¹ raised to that, which understates the entropy of what is loosely bound.", "°C": [200, 300, 400], "forward": {"rev-vdW-DF2_zero_point_change_to_the_top_eV": -0.19, "rev-vdW-DF2_prefactor_over_the_top_at_300_°C_per_s": "4.2e+12", "log10_rate_constant_per_s": {"rev-vdW-DF2": [4.9, 6.3, 7.3], "r²SCAN+rVV10": [4.4, 5.9, 6.9], "optB88-vdW": [4.6, 6.0, 7.1], "RPBE": [3.2, 4.9, 6.1], "range": [1.7, 1.4, 1.2], "range_without_RPBE": [0.5, 0.4, 0.4]}}, "backward": {"rev-vdW-DF2_zero_point_change_to_the_top_eV": 0.01, "rev-vdW-DF2_prefactor_over_the_top_at_300_°C_per_s": "1.4e+13", "log10_rate_constant_per_s": {"rev-vdW-DF2": [-0.6, 1.9, 3.6], "r²SCAN+rVV10": [-1.7, 1.0, 2.8], "optB88-vdW": [-0.8, 1.6, 3.4], "RPBE": [0.3, 2.6, 4.2], "range": [2.0, 1.6, 1.4], "range_without_RPBE": [1.1, 0.9, 0.8]}}, "from_the_gas": {"about": "Of an ideal gas that is trapped at every collision, and then either leaves or takes this step, on 15 sites a nm².", "collisions_per_site_and_s_at_10_Pa": [14000.0, 13000.0, 12000.0], "log10_chance_per_collision": {"rev-vdW-DF2": [-1.1, -1.5, -1.8], "r²SCAN+rVV10": [-0.2, -0.5, -0.8], "optB88-vdW": [-1.6, -1.9, -2.1], "RPBE": [-9.4, -8.4, -7.6], "range": [9.2, 7.9, 6.8], "range_without_RPBE": [1.4, 1.4, 1.3]}}}, "in_rev-vdW-DF2": {"apart": {"CH3NH2*": "N to 1 Co", "CH3NH*": "N to 1 Al and 1 Co", "H*": "H to 2 Co"}, "along_the_path": {"before": {"eV_against_the_top_on_the_structures_mesh": -0.79, "parting_N5–H6_Å": 1.03, "bonded": "N to 1 Al"}, "top": {"eV_against_the_top_on_the_structures_mesh": 0.0, "parting_N5–H6_Å": 1.38, "bonded": "N to 1 Al and 1 Co; H to 1 Co"}, "after": {"eV_against_the_top_on_the_structures_mesh": -1.18, "parting_N5–H6_Å": 2.7, "bonded": "N to 1 Al and 1 Co; H to 1 Al and 2 Co"}}, "at_the_top": {"bonds_to_the_slab_Å": {"N5–Al(s)": [2.06], "N5–Co(s)": [2.12], "H6–Co(s)": [1.55]}, "own_bonds_Å": {"C1–H2": 1.1, "C1–H3": 1.1, "C1–H4": 1.1, "C1–N5": 1.49, "N5–H7": 1.03}, "bader_charge_e": -0.38, "bader_charges_e": {"C1": 0.29, "H2": 0.01, "H3": 0.03, "H4": 0.02, "N5": -1.18, "H6": 0.09, "H7": 0.36}, "work_function_eV": {"clean": 5.0, "with_it": 4.18}, "d_band_centre_of_the_bonded_atoms_when_clean_eV": -0.72, "largest_move_of_a_slab_atom_Å": 0.12, "wavenumbers_cm-1": "1046i 98 114 143 248 264 415 528 971 993 1089 1098 1299 1398 1430 1433 1807 2921 2988 3014 3302", "structure_Å": "C1 0.00 0.00 2.80; H2 -1.02 -0.18 2.42; H3 -0.04 0.85 3.49; H4 0.34 -0.90 3.33; N5 0.90 0.34 1.67; H6 1.57 -0.84 1.40; H7 1.75 0.79 2.03; Al(s) 0.28 1.51 0.09; Co(s) 1.19 -0.79 -0.10"}}, "notes": ["No barrier was sought between the gas and its adsorbed state."], "run_times": ["a search for a fragment's poses with the learned potential PET-MAD (71 atoms): 150 s on 16 vCPUs (AMD EPYC).", "a search for a step's saddles with the learned potential PET-MAD (71 atoms): 968 s on 16 vCPUs (AMD EPYC).", "rev-vdW-DF2 search for a saddle and its ends in our DFT code, with the learned potential PET-MAD choosing the steps (71 atoms): 518 s on 16 vCPUs (AMD EPYC).", "rev-vdW-DF2 relaxation of a slab in our DFT code (64 atoms): 17 s on 16 vCPUs (AMD EPYC).", "rev-vdW-DF2 single point on a slab in our DFT code, with a search for lower electronic states, 3 runs (64 to 71 atoms): 11 to 375 s each on 16 vCPUs (AMD EPYC).", "r²SCAN+rVV10 single point on a slab in our DFT code, with a search for lower electronic states, 2 runs (64 to 71 atoms): 62 to 123 s each on 16 vCPUs (AMD EPYC).", "optB88-vdW single point on a slab in our DFT code, with a search for lower electronic states, 2 runs (64 to 71 atoms): 23 to 44 s each on 16 vCPUs (AMD EPYC).", "RPBE single point on a slab in our DFT code, with a search for lower electronic states, 2 runs (64 to 71 atoms): 15 to 44 s each on 16 vCPUs (AMD EPYC).", "searches for saddles and their ends with a learned potential, and not DFT (71 atoms): 11 s on one shared H100.", "rev-vdW-DF2 force constants of an adsorbate by finite differences in our DFT code, 2 runs (71 atoms): 243 to 291 s each on 16 vCPUs (AMD EPYC)."]}